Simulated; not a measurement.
{"formula": "ZrZn2", "space_group": "Fd-3m", "property": "relaxed structure and ground state", "method": {"name": "vdW-DF2", "program": "VASP 6.6.1", "in_general": "The crystal is relaxed with density functional theory in VASP, a plane-wave PAW code, using vdW-DF2, a nonlocal van der Waals functional, with spin. DFT starts from a learned potential's guess (PET-MAD or PET-OMat) where that lies near the starting structure, and from the starting structure too where the guess goes far. A few collinear magnetic orders are tried wherever a moment survives, and the relaxation keeps the starting symmetry unless such an order lowers it. All this is at 0 K, for perfectly ordered crystals, without zero-point energy, spin–orbit coupling or a Hubbard U. VASP gives the energies, forces and stresses, and our own optimiser moves the atoms and the cell, with the stress corrected for the finite cutoff."}, "structure": {"origin_choice": 2, "cell": {"a": 7.58}, "sites": [["Zr", "8a", 0.125, 0.125, 0.125], ["Zn", "16d", 0.5, 0.5, 0.5]], "relaxed_in": "vdW-DF2", "starting_structure": "a measured one from the Crystallography Open Database", "before_relaxation": {"space_group": "Fd-3m", "origin_choice": 2, "cell": {"a": 7.397}, "sites": [["Zr", "8a", 0.125, 0.125, 0.125], ["Zn", "16d", 0.5, 0.5, 0.5]]}}, "values": {"volume_Å3_per_atom": 18.15, "density_g_per_cm3": 6.77, "formation_energy_eV_per_atom": -0.196, "band_gap_eV": 0.0, "magnetic_order": "ferromagnetic", "net_spin_moment_μB_per_formula_unit": 0.8, "largest_atomic_spin_moment_μB": 0.5}, "measured": ["Measured at an unlisted temperature: a = 7.397 Å (Schreurs et al., Materials Research Bulletin 24, 1141, 1989; COD 1540924). The relaxed volume is 7.6% larger."], "notes_on_the_results": {"notes": ["Relaxed ZrZn₂: space group Fd-3m, 6 atoms in the primitive cell, 18.15 Å³ per atom, 6.77 g/cm³", "Neighbours: Zr has 12 Zn at 3.14 Å and 4 Zr at 3.28 Å. Zn has 6 Zn at 2.68 Å and 6 Zr at 3.14 Å [icosahedron].", "Formation energy: −0.196 eV per atom, from hcp Zr (space group P6_3/mmc) and hcp Zn (space group P6_3/mmc).", "Magnetism: ferromagnetic, with a net moment of 0.80 μB per formula unit (μ₀M = 0.171 T). The moments within atomic spheres, whose radii are about 0.4 of each atom's shortest bond and so grow with it, are Zr 0.50 μB.", "This is the lowest state found from seven collinear starts. On the structure relaxed from parallel spins, rougher runs with fewer k-points give the states these energies in meV per Zr, by the share of Zr–Zr pairs that are opposed: parallel, 0; 1/4 at 3.28 Å and 7/12 at 6.28 Å (0.4 μB on Zr), +18.4; 1/4 at 3.28 Å and 3/4 at 6.28 Å (0.3 μB on Zr), +22; half at 3.28 Å and half at 6.28 Å (0.2 μB on Zr), +31. With each relaxed and with the full k-points, the best other state of short period lies 20 meV per Zr higher. An order that turns over less often, as with two layers up and two down, or unevenly, as with one spin in four, lies closer to parallel spins, at +16.1 meV per Zr with the full k-points, but isn't counted as the best other state. The list leaves out the state without moments, which lies at +35.", "Band gap (vdW-DF2): none, so it is a metal. The density of states at the Fermi level, averaged over about 0.1 eV, is 0.74 per eV per atom. Its spin polarisation is 52%, in favour of the minority spin."]}, "run_times": {"this_calculation": ["VASP, vdW-DF2 single point, 11 runs: from 21 s (6 atoms, 6×6×6 k-mesh, light settings) to 5.7 min (12 atoms, 256 k-points, spin-polarised) on 16 vCPUs, summing to 17 min.", "VASP, vdW-DF2 single point, 2 runs (24 atoms, spin-polarised): 8.1 min (108 k-points, light settings) and 16 min (128 k-points) on 32 vCPUs (AMD EPYC).", "The learned potential PET-OMat, finite-difference Hessian to precondition DFT's relaxation, 4 runs: from 11 s to 13 s (both of those: 24 atoms) on 4 vCPUs (AMD EPYC), summing to 47 s.", "VASP, vdW-DF2 relaxation, 2 runs (spin-polarised, 3 steps): 2.1 min (6 atoms, 6×6×6 k-mesh) and 14 min (12 atoms, 256 k-points) on 16 vCPUs (Intel Xeon).", "VASP, vdW-DF2 relaxation, 2 runs (24 atoms, spin-polarised, 4 steps): 14 min (48 k-points) and 30 min (128 k-points) on 32 vCPUs.", "VASP, vdW-DF2 single point with band energies (6 atoms, 8×8×8 k-mesh, bands at 45 k-points, spin-polarised): 80 s on 16 vCPUs (AMD EPYC).", "Together these used 46 vCPU-hours."]}}